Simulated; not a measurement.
{"formula": "Cs3HgH5", "space_group": "I4/mcm", "property": "relaxed structure and formation energy", "method": {"name": "r²SCAN", "program": "our DFT code", "known_error": "On compounds other than oxides and halides in our tests, it missed measured formation enthalpies by 0.06 eV per atom and volumes by 1.6% on average. Its competing phases and elements may have used any of our builds. Put on one zero, their energies agreed within 0.13 meV per atom in nine of ten, but about one magnetic run in fifty ended in another state."}, "notes": ["A learned potential took the relaxation's first steps, and DFT finished it. No distortion of lower symmetry was looked for, except any that an order of spins or orbitals brings, so the crystal may be unstable against one.", "The values with spin–orbit coupling rest on a further run, with no atom moved. All the others leave it out. In our tests on six compounds, our DFT code and VASP differed by 0.01 eV per atom on average in the coupling's effect on the formation energy.", "The hull is built from a list of measured and predicted phases of these elements, in the same method. Most of those were relaxed by a learned potential and then loosely by DFT, which in a few left the potential's cell as it was.", "The formation energy leaves out zero-point energy, which matters with so much hydrogen.", "A label such as Cs1 counts that element's sites, in the structure's order.", "The formation energy is relative to bcc Cs, solid Hg and H₂ molecules.", "Our list of phases has no other structure of this formula, so none was compared.", "The gap in r²SCAN is typically 20 to 30% too narrow, by our tests."], "structure": {"cell": {"a": 8.395, "c": 12.651}, "sites": [["Cs", "4a", 0, 0, 0.25], ["Cs", "8h", 0.1804, 0.6804, 0], ["Hg", "4b", 0, 0.5, 0.25], ["H", "4c", 0, 0, 0], ["H", "16l", 0.1219, 0.6219, 0.3351]], "relaxed_in": "r²SCAN", "before_relaxation": {"source": "a calculated one from the Alexandria database", "space_group": "I4/mcm", "cell": {"a": 8.377, "c": 12.655}, "sites": [["Cs", "4a", 0, 0, 0.25], ["Cs", "8h", 0.181, 0.681, 0], ["Hg", "4b", 0, 0.5, 0.25], ["H", "4c", 0, 0, 0], ["H", "16l", 0.1235, 0.6235, 0.3362]]}}, "values": {"formation_energy_eV_per_atom": -0.226, "energy_above_hull_meV_per_atom": 0, "cohesive_energy_eV_per_atom": 1.8, "band_gap_eV": 3.13, "gap_is_direct": false, "least_direct_gap_eV": 3.18, "density_g_per_cm3": 4.5, "volume_Å3_per_atom": 24.77, "magnetic_order": "none", "formation_energy_with_spin_orbit_eV_per_atom": -0.242, "band_gap_with_spin_orbit_eV": 3.13, "least_direct_gap_with_spin_orbit_eV": 3.18, "dimensions_of_bonding": 3, "is_polar": false, "nearest_neighbours_Å": {"Hg–H": 1.8, "Cs–H": 3.08}, "neighbours": {"Cs1": "10 H (2 at 3.16 and 8 at 3.50 Å)", "Cs2": "8 H (2 at 3.08, 2 at 3.14 and 4 at 3.32 Å)", "Hg": "4 H at 1.80 Å [HgH₄ tetrahedron]", "H1": "6 Cs (4 at 3.08 and 2 at 3.16 Å)", "H2": "1 Hg at 1.80 Å and 5 Cs (1 at 3.14, 2 at 3.32 and 2 at 3.50 Å)"}, "shortest_distances_of_other_pairs_Å": {"Cs–Hg": 3.82}, "lowest_mixture_of_other_formulas": [{"formula": "Cs2HgH4", "space_group": "Pnma", "share_of_atoms": 0.778, "formation_energy_eV_per_atom": -0.211, "structure_is_by_analogy": true}, {"formula": "CsH", "space_group": "Fm-3m", "share_of_atoms": 0.222, "formation_energy_eV_per_atom": -0.26, "structure_is_from": "the Materials Project"}], "energy_above_that_mixture_meV_per_atom": -4}, "notes_on_the_results": {"notes": ["The relaxed crystal is itself among the listed phases, one built by analogy with a form of Cs₃CdH₅.", "No moments survive from a start with parallel spins.", "The band gap is indirect, from Γ to a point near k = (0.13, 0.13, 0). At their nearest, the two edges' k-points lie 0.14 Å⁻¹ apart. The least direct gap lies at a point near k = (0.07, 0.07, 0). Here k is in the reciprocal axes of the conventional cell."]}, "run_times": {"relaxation_and_ground_state": ["The learned potential PET-MAD, first guess at the structure, which DFT may not use (18 atoms): 13 s on 4 vCPUs (AMD EPYC).", "Our DFT code, r²SCAN single point, 3 runs (18 atoms): from 7 s (16 k-points) to 13 s (5×5×5 k-mesh) on 4 vCPUs (Intel Xeon), summing to 33 s.", "Our DFT code, r²SCAN relaxation (18 atoms, 3×3×3 k-mesh, 5 steps): 14 s on 4 vCPUs (Intel Xeon).", "Our DFT code, r²SCAN single point with band energies (18 atoms, 3×3×3 k-mesh, bands at 37 k-points): 6 s on 16 vCPUs (AMD EPYC).", "Our DFT code, r²SCAN single point with band energies, 2 runs (18 atoms, 3×3×3 k-mesh): 7 s (bands at 10 k-points) and 9 s (bands at 6 k-points) on 4 vCPUs.", "Our DFT code, r²SCAN+SOC single point with band energies (18 atoms, 16 k-points, bands at 12 k-points): 9 s on 16 vCPUs (Intel Xeon).", "Together these used 9.1 vCPU-minutes."]}}